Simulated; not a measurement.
{"formula": "Mg2IrB6", "space_group": "Pbam", "property": "orbital make-up of the electronic states", "method": {"name": "r²SCAN, with Löwdin's projections of the states", "program": "our DFT code", "known_error": "In our tests on 61 crystals, our DFT code and VASP agreed within 0.05 eV on a centre and 1 point on a share nine times in ten, but another choice of orbitals often changes a share by 10 to 60% of itself, and typically moves a centre by 0.1 eV, or by 0.3 for an early metal's d and 0.7 for a metal's p."}, "notes": ["Our DFT code projects the states on free atoms' orbitals, made orthogonal by Löwdin's method, and our own script averages over energy, so counts and shares are approximate.", "A shell's centre is the mean energy of the middle 80% of its filled states, over all its element's atoms, and its marks are the means around their 10% and 90% points. Its count includes its share of the bonds, so a formally empty shell has one too.", "Energies are from the Fermi level, and states are counted down to −12 eV, or −17 for B 2p. A shell may have gaps between its marks, so its centre is a mean and needn't be a level. Weight in a distant band can pull a mark far out, and the centre too.", "Densities of states are of both spins, and are converged to about 5%, except beside narrow peaks and in dips. Those at the Fermi level are averaged over about 0.1 eV, so beside a steep edge they take in its tail.", "The rest of the states lies in shells that aren't named, such as most elements' outer s, or in no orbital, as between the atoms. Most metals' empty p shells aren't projected on, so their neighbours' counts and shares take in part of that weight.", "These states are calculated without spin–orbit coupling, which would split Ir 5d."], "values": {"filled_shells": {"Ir 5d": {"electrons_per_atom": 7.7, "centre_eV": -4.41, "lower_mark_eV": -8.1, "upper_mark_eV": -1.8}, "B 2p": {"electrons_per_atom": 2.8, "centre_eV": -4.75, "lower_mark_eV": -9.9, "upper_mark_eV": -1.4}}, "states_at_the_fermi_level_per_eV_per_atom": 0.041, "mean_states_per_eV_per_atom_in_ranges_from_the_fermi_level": {"−1.5 to 0 eV": 0.18, "−0.3 to 0 eV": 0.066, "0 to 0.3 eV": 0.072, "0 to 1.5 eV": 0.087}, "shares_at_the_fermi_level_percent": {"B 2p": 71, "Ir 5d": 21, "the rest": 8}, "states_at_the_fermi_level_per_eV_per_atom_of_its_element": {"Ir 5d": 0.076, "B 2p": 0.043}}, "structure": {"cell": {"a": 8.836, "b": 11.073, "c": 3.447}, "sites": [["Mg", "4g", 0.055, 0.1273, 0], ["Mg", "4g", 0.1749, 0.4142, 0], ["Ir", "4g", 0.1417, 0.6809, 0], ["B", "4h", 0.0193, 0.2884, 0.5], ["B", "4h", 0.0553, 0.565, 0.5], ["B", "4h", 0.0926, 0.9749, 0.5], ["B", "4h", 0.1302, 0.8192, 0.5], ["B", "4h", 0.2046, 0.2388, 0.5], ["B", "4h", 0.2446, 0.0793, 0.5]], "relaxed_in": "r²SCAN", "starting_structure": "a calculated one from the Open Quantum Materials Database"}, "ground_state": {"method": "r²SCAN", "program": "our DFT code", "energy_above_hull_meV_per_atom": 0, "magnetic_order": "none"}, "notes_on_the_results": {"notes": ["Within 1.5 eV of the Fermi level the density of states, per eV and atom and averaged over about 0.1 eV, is highest (0.37) at the lower end of that range. Within 1.5 eV of the Fermi level it is lowest (0.040) at +0.05 eV."]}, "run_times": {"this_property": ["Our DFT code, r²SCAN single point with density of states (36 atoms, 160 k-points, 912-point k-mesh for the density of states): 87 s on 16 vCPUs (AMD EPYC)."]}}